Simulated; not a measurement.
{"material": "amorphous Si₉₀Ti₁₀ oxide", "family": "silicate glasses and oxynitrides", "design": {"base": "Si", "second": "Ti", "second_percent": 10, "third": null, "third_percent": 0, "fourth": null, "fourth_percent": 0, "nitrogen": 0}, "nominal_atomic_percent": {"O": 66.67, "Si": 30.0, "Ti": 3.33}, "method": "One cell of this glass, which learned potentials quenched from the melt and DFT then relaxed. One cell's values scatter about the glass's. Springs kept the hot anions from pairing. So fast a quench leaves more disorder than a real glass has, and the composition may really crystallise or unmix. VASP then calculated the cells in r²SCAN+rVV10 at one k-point, without spin. A cell counts as relaxed if no force is over 0.15 eV/Å. A learned potential proposes how the ions follow a strain or a field, and directions in which it slides are pinned. That can leave one cell's modulus a fifth too high. The moduli are Voigt's averages, an upper bound. Neighbours are counted within 1.32 times the cation's usual distance to its three nearest anions, and their means are over the cations. The mean bond length averages each kind of bond's median. The formation energy is from the elements' crystals and molecules, whose runs had their own cutoff and k-meshes, with no correction. The electrons' responses are plain r²SCAN's. The spectrum is of independent electrons on a finer mesh, with the empty bands raised by HSE06's shift. Tauc's line is fitted where α is 30,000 to 100,000 per cm, and no gap is given where it ends well below the cells' lowest transitions. The index is at 633 nm, from ε∞ in a finite field, with that spectrum's dispersion.", "check_against_measurements": {"summary": "Against measurements on dense films and bulk glasses of oxides and oxynitrides, this method's mean error, and its root-mean-square error in a change, were: density 1% low and 5% (45 cases); Young's modulus 18% low and 21% (29 cases); index 1% high and 3% (34 cases); dielectric constant κ 3% low and 37% (76 cases); Tauc gap 13% low and 23% (31 cases, and 1 with no value). Over amorphous materials of all sorts, they were 1% high and 2% for 50 bond lengths, and 1% high and 13% for 53 coordination numbers. No formation energy or thermal conductivity was compared.", "properties": {"density": {"bar": "met", "least_change_taken_as_resolved": "12%"}, "Young's modulus": {"bar": "missed, with an error in a change of 21% (23% among films), against a bar of 11% and 64% for predicting no change", "least_change_taken_as_resolved": "26%"}, "refractive index": {"bar": "missed, with an error in a change of 4.1% among films, against a bar of 3.5% and 19% for predicting no change", "least_change_taken_as_resolved": "7%"}, "dielectric constant κ": {"bar": "missed, with an error in a change of 37% (45% among films), against a bar of 15% and 90% for predicting no change", "least_change_taken_as_resolved": "57%"}, "Tauc gap": {"bar": "missed, with an error in a change of 23%, against a bar of 9% and 39% for predicting no change", "least_change_taken_as_resolved": "26%"}, "mean bond length": {"bar": "missed, with an error in a change of 2.7% among films, against a bar of 2% and 22% for predicting no change", "least_change_taken_as_resolved": "4%"}, "mean coordination number": {"bar": "missed, with an error in a change of 13% (15% among films), against a bar of 10% and 69% for predicting no change", "least_change_taken_as_resolved": "17%"}}}, "atoms_in_the_cell": {"O": 68, "Si": 30, "Ti": 4}, "density_g_per_cm3": 2.417, "youngs_modulus_gpa": 70.376, "mean_coordination": 4.059, "mean_bond_length_angstrom": 1.642, "formation_energy_ev_per_atom": -3.01, "bulk_modulus_gpa": 36.311, "shear_modulus_gpa": 29.897, "failures": [], "structure_from_the_learned_potential": {"cubic_cell_side_angstrom": 11.3, "positions_angstrom": {"O": [[1.332, 3.227, 7.421], [0.721, 5.785, 7.996], [2.793, 2.3, 3.565], [10.041, 6.736, 9.469], [6.131, 9.974, 8.913], [3.369, 7.221, 5.428], [3.079, 11.197, 11.155], [0.906, 4.093, 0.521], [9.91, 2.953, 1.398], [3.003, 5.143, 6.943], [9.63, 5.66, 7.11], [7.649, 6.427, 10.606], [9.34, 4.51, 10.716], [7.482, 2.854, 0.227], [5.163, 1.613, 0.897], [7.618, 4.143, 6.671], [5.913, 6.519, 3.198], [5.137, 3.205, 3.043], [10.236, 9.948, 5.664], [10.043, 6.662, 0.734], [6.201, 5.04, 8.704], [1.081, 10.027, 9.985], [1.724, 8.63, 3.854], [10.548, 6.082, 3.431], [1.66, 0.58, 6.814], [8.851, 9.593, 1.343], [0.395, 3.882, 3.099], [10.54, 10.519, 8.213], [8.146, 4.931, 1.73], [3.809, 10.825, 7.975], [5.067, 1.12, 9.558], [7.194, 1.661, 2.511], [8.334, 9.369, 7.338], [3.087, 9.849, 5.719], [6.42, 8.852, 2.119], [10.858, 10.587, 3.241], [3.031, 8.499, 10.717], [5.283, 3.103, 7.046], [0.853, 5.063, 5.456], [6.851, 7.532, 8.413], [9.159, 0.801, 4.59], [0.921, 1.743, 1.825], [8.217, 6.146, 4.947], [3.996, 1.089, 5.876], [7.368, 3.94, 3.961], [0.471, 1.668, 4.459], [4.262, 7.383, 1.402], [10.711, 8.046, 7.345], [4.388, 8.745, 3.664], [8.298, 9.773, 3.865], [11.108, 8.372, 2.417], [5.407, 5.585, 6.193], [10.195, 0.064, 10.679], [8.557, 7.428, 2.675], [10.577, 1.776, 6.919], [8.344, 9.204, 9.92], [1.943, 11.041, 3.264], [2.809, 5.832, 11.08], [3.129, 3.119, 10.831], [1.498, 9.639, 1.27], [0.652, 1.239, 9.112], [6.154, 0.619, 7.26], [5.071, 6.854, 10.26], [3.565, 4.75, 4.425], [7.303, 0.271, 0.187], [6.35, 1.781, 4.964], [9.853, 4.05, 5.046], [3.119, 4.351, 1.889]], "Si": [[7.968, 8.964, 2.52], [1.45, 4.777, 6.97], [5.207, 7.871, 2.599], [0.909, 9.649, 2.811], [2.52, 4.355, 0.385], [0.19, 3.17, 1.636], [0.782, 1.714, 7.57], [10.168, 7.159, 2.264], [7.403, 9.03, 8.612], [5.447, 1.682, 6.274], [5.294, 11.256, 8.464], [9.656, 10.562, 4.291], [9.253, 6.127, 10.724], [3.774, 7.143, 11.182], [2.188, 9.827, 11.158], [8.694, 3.793, 0.715], [6.103, 4.489, 7.181], [8.741, 5.031, 5.953], [3.106, 8.634, 4.655], [3.109, 11.208, 6.557], [11.289, 11.101, 9.519], [9.949, 9.462, 7.158], [3.614, 3.649, 3.246], [1.572, 1.276, 3.263], [6.772, 1.586, 0.942], [10.616, 6.578, 7.988], [6.43, 6.429, 9.523], [6.512, 2.626, 3.617], [3.861, 5.713, 5.692], [11.144, 4.85, 4.231]], "Ti": [[3.937, 1.458, 10.911], [10.244, 2.057, 5.196], [7.494, 5.656, 3.308], [8.682, 10.489, 11.127]]}}, "structure_relaxed_by_dft": {"cubic_cell_side_angstrom": 11.338, "positions_angstrom": {"O": [[1.319, 3.231, 7.418], [0.702, 5.793, 8.009], [2.77, 2.318, 3.611], [10.059, 6.76, 9.492], [6.152, 10.019, 8.94], [3.373, 7.244, 5.435], [3.111, 11.218, 11.203], [0.921, 4.107, 0.541], [9.949, 2.956, 1.389], [2.993, 5.16, 6.95], [9.645, 5.669, 7.137], [7.668, 6.441, 10.639], [9.373, 4.535, 10.755], [7.503, 2.879, 0.246], [5.186, 1.621, 0.902], [7.626, 4.173, 6.674], [5.948, 6.548, 3.209], [5.139, 3.177, 3.098], [10.266, 9.996, 5.691], [10.067, 6.701, 0.726], [6.216, 5.075, 8.72], [1.091, 10.073, 10.044], [1.728, 8.669, 3.878], [10.575, 6.096, 3.426], [1.684, 0.593, 6.806], [8.892, 9.625, 1.352], [0.371, 3.886, 3.112], [10.606, 10.527, 8.242], [8.205, 4.955, 1.741], [3.831, 10.881, 7.988], [5.082, 1.119, 9.605], [7.216, 1.673, 2.526], [8.368, 9.419, 7.382], [3.118, 9.885, 5.729], [6.454, 8.882, 2.141], [10.889, 10.607, 3.255], [3.031, 8.517, 10.775], [5.298, 3.122, 7.058], [0.835, 5.072, 5.465], [6.885, 7.572, 8.455], [9.186, 0.799, 4.59], [0.926, 1.75, 1.841], [8.259, 6.172, 4.949], [4.039, 1.085, 5.884], [7.383, 3.967, 3.964], [0.441, 1.672, 4.467], [4.305, 7.41, 1.398], [10.721, 8.056, 7.349], [4.395, 8.761, 3.665], [8.338, 9.797, 3.879], [11.158, 8.393, 2.425], [5.407, 5.607, 6.211], [10.234, 0.073, 10.705], [8.595, 7.456, 2.68], [10.614, 1.754, 6.919], [8.368, 9.256, 9.968], [1.934, 11.085, 3.294], [2.845, 5.837, 11.144], [3.14, 3.114, 10.881], [1.516, 9.684, 1.292], [0.666, 1.228, 9.113], [6.179, 0.642, 7.301], [5.087, 6.888, 10.288], [3.57, 4.772, 4.436], [7.347, 0.286, 0.2], [6.411, 1.798, 5.003], [9.871, 4.071, 5.06], [3.14, 4.333, 1.906]], "Si": [[8.006, 8.992, 2.53], [1.438, 4.787, 6.98], [5.236, 7.896, 2.606], [0.914, 9.682, 2.829], [2.54, 4.356, 0.402], [0.189, 3.177, 1.644], [0.785, 1.708, 7.568], [10.206, 7.186, 2.262], [7.431, 9.076, 8.654], [5.481, 1.695, 6.296], [5.313, 11.305, 8.496], [9.691, 10.594, 4.311], [9.278, 6.154, 10.756], [3.794, 7.163, 11.222], [2.2, 9.856, 11.21], [8.733, 3.811, 0.718], [6.113, 4.514, 7.198], [8.762, 5.054, 5.966], [3.119, 8.664, 4.67], [3.135, 11.25, 6.562], [11.335, 11.134, 9.547], [9.985, 9.49, 7.183], [3.621, 3.648, 3.277], [1.562, 1.284, 3.288], [6.799, 1.6, 0.954], [10.635, 6.593, 8.009], [6.449, 6.459, 9.553], [6.54, 2.635, 3.644], [3.861, 5.734, 5.705], [11.163, 4.865, 4.237]], "Ti": [[3.954, 1.453, 10.961], [10.254, 2.064, 5.207], [7.531, 5.682, 3.309], [8.726, 10.536, 11.179]]}}, "run_times": ["melt and quench on the learned potential PET-MAD-S 1.6, 4 runs (99 atoms): 2,893 to 7,351 s each on 4 vCPUs (AMD EPYC, Intel Xeon).", "r²SCAN+rVV10 relaxation in VASP, 6 runs (99 to 102 atoms): 250 to 621 s each on 16 vCPUs (AMD EPYC, Intel Xeon).", "r²SCAN response to a field in VASP, 4 runs (99 to 102 atoms): 896 to 1,639 s each on 16 vCPUs (AMD EPYC, Intel Xeon).", "r²SCAN response to a field in VASP (again, by damped steps, as the Born charges had missed their sum rule), 2 runs (99 atoms): 1,004 to 1,491 s each on 16 vCPUs (Intel Xeon).", "r²SCAN+rVV10 force constants in VASP, 4 runs (99 to 102 atoms): 470 to 742 s each on 16 vCPUs (AMD EPYC, Intel Xeon).", "r²SCAN+rVV10 elastic constants in VASP, 6 runs (99 to 102 atoms): 766 to 2,201 s each on 16 vCPUs (AMD EPYC, Intel Xeon).", "HSE06 levels in VASP, 4 runs (99 to 102 atoms): 141 to 294 s each on 16 vCPUs (AMD EPYC, Intel Xeon).", "r²SCAN optical spectrum in VASP, 4 runs (99 to 102 atoms): 630 to 977 s each on 16 vCPUs (AMD EPYC).", "melt and quench on the learned potential PET-MAD-S 1.6 (with VASP's single points, to correct its pressure), 2 runs (102 atoms): 5,487 to 5,518 s each on 4 vCPUs (AMD EPYC)."]}